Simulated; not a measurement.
{"formula": "Bi2Fe4O9", "space_group": "Pbam", "property": "relaxed structure and ground state", "method": {"name": "r²SCAN+rVV10", "program": "dft", "spin_orbit_shift_from": {"band gap": "r²SCAN+rVV10+SOC", "formation energy": "r²SCAN+rVV10+SOC"}, "in_general": "The crystal is relaxed with density functional theory in a plane-wave PAW code, using r²SCAN+rVV10, with spin. That is r²SCAN, a meta-GGA functional, with the nonlocal rVV10 term for dispersion forces. DFT starts from a learned potential's guess (PET-MAD or PET-OMat) where that lies near the starting structure, and from the starting structure too where the guess goes far. A few collinear magnetic orders are tried wherever a moment survives, and the relaxation keeps the starting symmetry unless such an order lowers it. All this is at 0 K, for perfectly ordered crystals, without zero-point energy, spin–orbit coupling or a Hubbard U."}, "caution": "Some of these results are doubtful; see the notes after them.", "structure": {"cell": {"a": 7.943, "b": 8.415, "c": 5.985}, "sites": [["Bi", "4g", 0.1754, 0.3263, 0], ["Fe", "4e", 0, 0, 0.2598], ["Fe", "4h", 0.1472, 0.6639, 0.5], ["O", "2d", 0, 0.5, 0.5], ["O", "4g", 0.1517, 0.0693, 0], ["O", "4h", 0.1348, 0.0937, 0.5], ["O", "8i", 0.1301, 0.7943, 0.2414]], "relaxed_in": "r²SCAN+rVV10", "starting_structure": "a measured one from the Crystallography Open Database", "before_relaxation": {"space_group": "Pbam", "cell": {"a": 7.905, "b": 8.428, "c": 6.005}, "sites": [["Bi", "4g", 0.1761, 0.3285, 0], ["Fe", "4e", 0, 0, 0.257], ["Fe", "4h", 0.149, 0.666, 0.5], ["O", "2d", 0, 0.5, 0.5], ["O", "4g", 0.143, 0.085, 0], ["O", "4h", 0.137, 0.082, 0.5], ["O", "8i", 0.127, 0.802, 0.243]]}}, "values": {"volume_Å3_per_atom": 13.33, "density_g_per_cm3": 6.52, "formation_energy_eV_per_atom": -1.591, "cohesive_energy_eV_per_atom": 4.95, "band_gap_eV": 1.59, "least_direct_gap_eV": 1.61, "formation_energy_with_spin_orbit_eV_per_atom": -1.536, "band_gap_with_spin_orbit_eV": 1.56, "magnetic_order": "antiferromagnetic", "net_spin_moment_μB_per_formula_unit": 0.0, "largest_atomic_spin_moment_μB": 3.81}, "measured": ["Measured at an unlisted temperature: a = 7.905 Å, b = 8.428 Å and c = 6.005 Å (Niizeki and Wachi, Zeitschrift für Kristallographie 127, 173, 1968; COD 9008148). The relaxed volume is the same. In the measured cell, the relaxed fractional coordinates put every atom within 0.15 Å of its measured place."], "notes_on_the_results": {"notes": ["Relaxed Bi₂Fe₄O₉: space group Pbam, 30 atoms in the primitive cell, 13.33 Å³ per atom, 6.52 g/cm³", "Neighbours: Bi has 6 O (3 at 2.13 to 2.17, 1 at 2.46 and 2 at 3.00 Å) [4 more O at 3.59 to 3.61 Å]. Fe1 has 6 O (2 at 1.96, 2 at 2.02 and 2 at 2.05 Å) [FeO₆ octahedron, angles 81 to 97°]. Fe2 has 4 O (1 at 1.81, 1 at 1.83 and 2 at 1.90 Å) [FeO₄ tetrahedron, angles 105 to 113°]. O1 has 2 Fe at 1.81 Å (180° apart). O2 has 2 Fe at 2.05 Å and 2 Bi at 2.17 and 2.46 Å. O3 has 3 Fe (1 at 1.83 and 2 at 1.96 Å). O4 has 2 Fe at 1.90 and 2.02 Å and 2 Bi at 2.13 and 3.00 Å. The shortest Fe–Fe distance is 2.88 Å and Bi–Fe 3.35 Å.", "DFT ends in this structure both from the starting structure and from a learned potential's guess.", "Formation energy: −1.591 eV per atom, from rhombohedral Bi (space group R-3m), ferromagnetic bcc Fe (space group Im-3m) and O₂ molecules.", "Magnetism: antiferromagnetic, with no net moment. Spins are parallel out to 2.88 Å, and opposed in all of the Fe1–Fe1 pairs at 3.11 Å and in half of the Fe1–Fe2 pairs at 3.38 Å. The pairs that O bridges at over 140° are Fe–O–Fe at 3.62 Å (180°), all opposed. The moments within atomic spheres, whose radii are about 0.4 of each atom's shortest bond and so grow with it, are Fe1 ±3.81; Fe2 ±3.54 and ±3.49; O3 ±0.06; O4 ±0.20 and ±0.02 μB.", "This is the lowest state found from 47 collinear starts. On the structure relaxed from parallel spins, rougher runs with fewer k-points give the states these energies in meV per Fe, by the share of pairs that are opposed: this order (none of Fe1–Fe1 at 2.94 Å, all at 3.08 Å, half of Fe1–Fe2 at 3.36 Å and all of Fe2–Fe2 at 3.69 Å), −262; none of Fe1–Fe1 at 2.94 Å, all at 3.08 Å, all of Fe1–Fe2 at 3.36 Å and none of Fe2–Fe2 at 3.69 Å, −227; none of Fe1–Fe1 at 2.94 Å, none at 3.08 Å, all of Fe1–Fe2 at 3.36 Å and none of Fe2–Fe2 at 3.69 Å, −217; parallel, 0. With each relaxed and with the full k-points, this state lies 289 meV per Fe below parallel spins. The list leaves out further states, from −204 up.", "By our own fit to the orders' energies, the couplings compete. So a non-collinear order, which this search leaves out, may be lower.", "This order shifts atoms by up to 0.02 Å, which is averaged out in the structure above. Before that averaging, Fe1 has 6 O at 1.96 to 2.06 Å.", "Band gap (r²SCAN+rVV10): 1.59 eV, indirect. The least direct gap is 1.61 eV. That is in the zone of the magnetic cell, which is twice as large as the crystal's primitive cell and folds its bands.", "Band gap in r²SCAN+rVV10, with spin–orbit coupling: 1.56 eV, against 1.59 eV without it.", "Spin moments in μB with the coupling (and without it, on the same k-mesh), given without their signs, and started from the ground state's own along c: Fe 3.48 to 3.80 (3.49 to 3.81), O 0.00 to 0.19 (0.00 to 0.20). Orbital moments aren't counted.", "In r²SCAN+rVV10 the coupling raises the formation energy by 0.055 eV per atom, to −1.536."], "on_the_method": {"caveats": ["By our own fit to the orders' energies, the couplings compete. So a non-collinear order, which this search leaves out, may be lower."]}}, "run_times": {"this_calculation": ["The learned potential PET-OMat, first guess at the structure, which DFT may not use (30 atoms): 10 s on 4 vCPUs (AMD EPYC).", "r²SCAN+rVV10 single point, 56 runs (spin-polarised): from 6 s (30 atoms, 36 k-points, light settings) to 92 s (60 atoms, 75 k-points) on 16 vCPUs, summing to 16 min.", "r²SCAN+rVV10 single point (30 atoms, 36 k-points, light settings): 22 s on 4 vCPUs (Intel Xeon).", "r²SCAN+rVV10 relaxation, 6 runs (spin-polarised): from 14 s (30 atoms, 24 k-points, 6 steps) to 3.6 min (60 atoms, 24 k-points, 8 steps) on 16 vCPUs, summing to 6.9 min.", "r²SCAN+rVV10 single point with band energies, 2 runs (60 atoms, 75 k-points, spin-polarised): 2.8 min (bands at 18 k-points) and 3.8 min (bands at 40 k-points) on 16 vCPUs (AMD EPYC).", "r²SCAN+rVV10+SOC single point with band energies (60 atoms, 8 k-points, bands at 11 k-points): 28 min on 16 vCPUs (AMD EPYC).", "Together these used 15 vCPU-hours."]}}